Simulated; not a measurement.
{"series": "Ions by the loss of OtBu from M(OtBu), in the gas", "what_changes": "the central atom, M", "about": "These values are gathered from the members' own records, and the series may have further members that aren't given here. A pair of members is compared in the methods that have both. The methods disagree on it if two put it in opposite orders, each by more than any stated margin, and it's otherwise too close to tell if one is within that margin. Signs are counted likewise. A percentage is null where the mean size is within the margin. Agreement between methods doesn't show that they're right.", "quantities": [{"quantity": "the threshold at 0 K of dissociative attachment, with the electron on what is lost, in eV", "methods_and_checks": ["A threshold is the least energy that an electron has to bring for the parts at rest, with no barrier or resonance calculated, and a negative one means that the step gives out energy. Single points in PySCF, in a triple-zeta basis with diffuse functions (quadruple zeta for CCSD(T)), on ωB97X-D3(BJ) structures, with a shared spin–orbit shift and, unless the value is vertical, zero-point energy. A member may never have been made. Each ion has the lowest form that any start reached. Other isomers weren't searched for, and may lie lower. Thresholds of attachment aren't checked against measurements."], "members": [{"member": "e⁻ + Ti(OtBu) → Ti + OtBu⁻", "note": "The methods disagree on the spin of Ti(OtBu): the quartet is lower in PBE0-D3(BJ) and r²SCAN-D4, by up to 0.25 eV. The relaxed Ti(OtBu) is taken as the doublet in every method. The methods disagree on the spin of Ti: the quintet is lower in r²SCAN-D4, by up to 0.37 eV. The relaxed Ti is taken as the triplet in every method. Its own record has more doubts.", "ωB97M-V": 2.21, "PBE0-D3(BJ)": 2.39, "r²SCAN-D4": 2.68, "B2GP-PLYP-D3(BJ)": 2.15, "CCSD(T)": 2.34}, {"member": "e⁻ + Zr(OtBu) → Zr + OtBu⁻", "note": "In the reference determinant of B2GP-PLYP-D3(BJ), Zr(OtBu) is a mixture of spins (⟨S²⟩ is 0.94, against 0.75 for a pure doublet), which makes B2GP-PLYP-D3(BJ) less sure. One determinant may give only part of the spin–orbit lowering of the free Zr, so thresholds that produce it may be too high.", "ωB97M-V": 3.11, "PBE0-D3(BJ)": 3.2, "r²SCAN-D4": 3.14, "B2GP-PLYP-D3(BJ)": 3.18, "CCSD(T)": 3.23}, {"member": "e⁻ + Cu(OtBu) → Cu + OtBu⁻", "ωB97M-V": 0.87, "PBE0-D3(BJ)": 0.76, "r²SCAN-D4": 0.94, "B2GP-PLYP-D3(BJ)": 0.88, "CCSD(T)": 1.05}, {"member": "e⁻ + Zn(OtBu) → Zn + OtBu⁻", "ωB97M-V": -0.56, "PBE0-D3(BJ)": -0.44, "r²SCAN-D4": -0.33, "B2GP-PLYP-D3(BJ)": -0.46, "CCSD(T)": -0.4}, {"member": "e⁻ + Si(OtBu) → Si + OtBu⁻", "ωB97M-V": 2.85, "PBE0-D3(BJ)": 2.81, "r²SCAN-D4": 2.75, "B2GP-PLYP-D3(BJ)": 2.81, "CCSD(T)": 2.74}, {"member": "e⁻ + Sn(OtBu) → Sn + OtBu⁻", "note": "One determinant may give only part of the spin–orbit lowering of the free Sn, so thresholds that produce it may be too high.", "ωB97M-V": 1.43, "PBE0-D3(BJ)": 1.46, "r²SCAN-D4": 1.46, "B2GP-PLYP-D3(BJ)": 1.52, "CCSD(T)": 1.42}, {"member": "e⁻ + Bi(OtBu) → Bi + OtBu⁻", "ωB97M-V": 0.54, "PBE0-D3(BJ)": 0.58, "r²SCAN-D4": 0.52, "B2GP-PLYP-D3(BJ)": 0.57, "CCSD(T)": 0.38}], "agreement": {"margin": 0.05, "all methods": {"on_each_member's_sign": {"agree": 7, "disagree": 0}, "on_each_pair's_order": {"agree": 21, "disagree": 0}}, "PBE0-D3(BJ) against ωB97M-V": {"on_each_member's_sign": {"agree": 7, "disagree": 0}, "on_each_pair's_order": {"agree": 21, "disagree": 0}, "mean_difference": 0.0443, "mean_absolute_difference_as_percent_of_the_mean_size": 5.3, "mean_absolute_difference_in_changes_between_members_as_percent_of_their_mean_size": 7.4}, "r²SCAN-D4 against ωB97M-V": {"on_each_member's_sign": {"agree": 7, "disagree": 0}, "on_each_pair's_order": {"agree": 21, "disagree": 0}, "mean_difference": 0.101, "mean_absolute_difference_as_percent_of_the_mean_size": 8.2, "mean_absolute_difference_in_changes_between_members_as_percent_of_their_mean_size": 13.3}, "B2GP-PLYP-D3(BJ) against ωB97M-V": {"on_each_member's_sign": {"agree": 7, "disagree": 0}, "on_each_pair's_order": {"agree": 21, "disagree": 0}, "mean_difference": 0.0286, "mean_absolute_difference_as_percent_of_the_mean_size": 3.5, "mean_absolute_difference_in_changes_between_members_as_percent_of_their_mean_size": 4.7}, "CCSD(T) against ωB97M-V": {"on_each_member's_sign": {"agree": 7, "disagree": 0}, "on_each_pair's_order": {"agree": 21, "disagree": 0}, "mean_difference": 0.0443, "mean_absolute_difference_as_percent_of_the_mean_size": 7.5, "mean_absolute_difference_in_changes_between_members_as_percent_of_their_mean_size": 10.0}}}, {"quantity": "the threshold at 0 K of dissociative ionisation, in eV", "methods_and_checks": ["A threshold is the least energy that an electron has to bring for the parts at rest, with no barrier or resonance calculated, and a negative one means that the step gives out energy. Single points in PySCF, in a triple-zeta basis with diffuse functions (quadruple zeta for CCSD(T)), on ωB97X-D3(BJ) structures, with a shared spin–orbit shift and, unless the value is vertical, zero-point energy. A member may never have been made. Each ion has the lowest form that any start reached. Other isomers weren't searched for, and may lie lower. The check that follows covers only the members that are marked as within it. On 16 measured thresholds of dissociative ionisation (of halomethanes, three hydrides and three carbonyls), ωB97M-V is off by a mean of 0.25 eV (2.1%), which passes the limit of 3% that was set beforehand, as do its trends."], "members": [{"member": "e⁻ + Ti(OtBu) → Ti⁺ + OtBu + 2 e⁻", "note": "The methods disagree on the spin of Ti(OtBu): the quartet is lower in PBE0-D3(BJ) and r²SCAN-D4, by up to 0.25 eV. The relaxed Ti(OtBu) is taken as the doublet in every method. ωB97M-V is 0.73 eV from CCSD(T) for this value, so the main value is unsure. Its own record has more doubts.", "ωB97M-V": 10.58, "PBE0-D3(BJ)": 10.47, "r²SCAN-D4": 10.5, "B2GP-PLYP-D3(BJ)": 10.79, "CCSD(T)": 11.31}, {"member": "e⁻ + Zr(OtBu) → Zr⁺ + OtBu + 2 e⁻", "note": "In the reference determinant of B2GP-PLYP-D3(BJ), Zr(OtBu) is a mixture of spins (⟨S²⟩ is 0.94, against 0.75 for a pure doublet), which makes B2GP-PLYP-D3(BJ) less sure. One determinant may give only part of the spin–orbit lowering of the free Zr⁺, so thresholds that produce it may be too high.", "ωB97M-V": 11.44, "PBE0-D3(BJ)": 11.19, "r²SCAN-D4": 11.21, "B2GP-PLYP-D3(BJ)": 11.53, "CCSD(T)": 11.74}, {"member": "e⁻ + Cu(OtBu) → Cu⁺ + OtBu + 2 e⁻", "ωB97M-V": 10.34, "PBE0-D3(BJ)": 10.41, "r²SCAN-D4": 10.93, "B2GP-PLYP-D3(BJ)": 10.54, "CCSD(T)": 10.68}, {"member": "e⁻ + Zn(OtBu) → Zn⁺ + OtBu + 2 e⁻", "ωB97M-V": 10.64, "PBE0-D3(BJ)": 10.52, "r²SCAN-D4": 10.8, "B2GP-PLYP-D3(BJ)": 10.65, "CCSD(T)": 10.87}, {"member": "e⁻ + Si(OtBu) → Si⁺ + OtBu + 2 e⁻", "ωB97M-V": 12.52, "PBE0-D3(BJ)": 12.67, "r²SCAN-D4": 12.75, "B2GP-PLYP-D3(BJ)": 12.64, "CCSD(T)": 12.74}, {"member": "e⁻ + Sn(OtBu) → Sn⁺ + OtBu + 2 e⁻", "ωB97M-V": 10.25, "PBE0-D3(BJ)": 10.28, "r²SCAN-D4": 10.42, "B2GP-PLYP-D3(BJ)": 10.41, "CCSD(T)": 10.44}, {"member": "e⁻ + Bi(OtBu) → Bi⁺ + OtBu + 2 e⁻", "note": "One determinant may give only part of the spin–orbit lowering of the free Bi⁺, so thresholds that produce it may be too high.", "ωB97M-V": 9.53, "PBE0-D3(BJ)": 9.6, "r²SCAN-D4": 9.71, "B2GP-PLYP-D3(BJ)": 9.63, "CCSD(T)": 9.57}], "agreement": {"margin": 0.05, "all methods": {"on_each_member's_sign": {"agree": 7, "disagree": 0}, "on_each_pair's_order": {"agree": 18, "disagree": 3}}, "PBE0-D3(BJ) against ωB97M-V": {"on_each_member's_sign": {"agree": 7, "disagree": 0}, "on_each_pair's_order": {"agree": 20, "disagree": 0, "too_close_to_tell": 1}, "mean_difference": -0.0229, "mean_absolute_difference_as_percent_of_the_mean_size": 1.1, "mean_absolute_difference_in_changes_between_members_as_percent_of_their_mean_size": 15.1}, "r²SCAN-D4 against ωB97M-V": {"on_each_member's_sign": {"agree": 7, "disagree": 0}, "on_each_pair's_order": {"agree": 19, "disagree": 2}, "mean_difference": 0.146, "mean_absolute_difference_as_percent_of_the_mean_size": 2.2, "mean_absolute_difference_in_changes_between_members_as_percent_of_their_mean_size": 26.6}, "B2GP-PLYP-D3(BJ) against ωB97M-V": {"on_each_member's_sign": {"agree": 7, "disagree": 0}, "on_each_pair's_order": {"agree": 20, "disagree": 1}, "mean_difference": 0.127, "mean_absolute_difference_as_percent_of_the_mean_size": 1.2, "mean_absolute_difference_in_changes_between_members_as_percent_of_their_mean_size": 7.6}, "CCSD(T) against ωB97M-V": {"on_each_member's_sign": {"agree": 7, "disagree": 0}, "on_each_pair's_order": {"agree": 20, "disagree": 1}, "mean_difference": 0.293, "mean_absolute_difference_as_percent_of_the_mean_size": 2.7, "mean_absolute_difference_in_changes_between_members_as_percent_of_their_mean_size": 21.0}}}, {"quantity": "the threshold at 0 K of dissociative attachment, with the electron on what remains, in eV", "methods_and_checks": ["A threshold is the least energy that an electron has to bring for the parts at rest, with no barrier or resonance calculated, and a negative one means that the step gives out energy. Single points in PySCF, in a triple-zeta basis with diffuse functions (quadruple zeta for CCSD(T)), on ωB97X-D3(BJ) structures, with a shared spin–orbit shift and, unless the value is vertical, zero-point energy. A member may never have been made. Each ion has the lowest form that any start reached. Other isomers weren't searched for, and may lie lower. Thresholds of attachment aren't checked against measurements."], "members": [{"member": "e⁻ + Ti(OtBu) → Ti⁻ + OtBu", "note": "The methods disagree on the spin of Ti(OtBu): the quartet is lower in PBE0-D3(BJ) and r²SCAN-D4, by up to 0.25 eV. The relaxed Ti(OtBu) is taken as the doublet in every method. ωB97M-V is 0.40 eV from CCSD(T) for this value, so the main value is unsure. Its own record has more doubts.", "ωB97M-V": 3.93, "PBE0-D3(BJ)": 3.67, "r²SCAN-D4": 3.56, "B2GP-PLYP-D3(BJ)": 4.09, "CCSD(T)": 4.33}, {"member": "e⁻ + Zr(OtBu) → Zr⁻ + OtBu", "note": "In the reference determinant of B2GP-PLYP-D3(BJ), Zr(OtBu) is a mixture of spins (⟨S²⟩ is 0.94, against 0.75 for a pure doublet), which makes B2GP-PLYP-D3(BJ) less sure. One determinant may give only part of the spin–orbit lowering of the free Zr⁻, so thresholds that produce it may be too high.", "ωB97M-V": 4.59, "PBE0-D3(BJ)": 4.26, "r²SCAN-D4": 4.18, "B2GP-PLYP-D3(BJ)": 4.82, "CCSD(T)": 4.81}, {"member": "e⁻ + Cu(OtBu) → Cu⁻ + OtBu", "ωB97M-V": 1.56, "PBE0-D3(BJ)": 1.33, "r²SCAN-D4": 1.41, "B2GP-PLYP-D3(BJ)": 1.65, "CCSD(T)": 1.71}, {"member": "e⁻ + Si(OtBu) → Si⁻ + OtBu", "ωB97M-V": 3.34, "PBE0-D3(BJ)": 3.03, "r²SCAN-D4": 2.93, "B2GP-PLYP-D3(BJ)": 3.39, "CCSD(T)": 3.22}, {"member": "e⁻ + Sn(OtBu) → Sn⁻ + OtBu", "ωB97M-V": 2.1, "PBE0-D3(BJ)": 1.88, "r²SCAN-D4": 1.81, "B2GP-PLYP-D3(BJ)": 2.23, "CCSD(T)": 2.07}, {"member": "e⁻ + Bi(OtBu) → Bi⁻ + OtBu", "ωB97M-V": 1.17, "PBE0-D3(BJ)": 1.12, "r²SCAN-D4": 1.11, "B2GP-PLYP-D3(BJ)": 1.36, "CCSD(T)": 1.23}], "agreement": {"margin": 0.05, "all methods": {"on_each_member's_sign": {"agree": 6, "disagree": 0}, "on_each_pair's_order": {"agree": 15, "disagree": 0}}, "PBE0-D3(BJ) against ωB97M-V": {"on_each_member's_sign": {"agree": 6, "disagree": 0}, "on_each_pair's_order": {"agree": 15, "disagree": 0}, "mean_difference": -0.233, "mean_absolute_difference_as_percent_of_the_mean_size": 8.4, "mean_absolute_difference_in_changes_between_members_as_percent_of_their_mean_size": 6.7}, "r²SCAN-D4 against ωB97M-V": {"on_each_member's_sign": {"agree": 6, "disagree": 0}, "on_each_pair's_order": {"agree": 15, "disagree": 0}, "mean_difference": -0.282, "mean_absolute_difference_as_percent_of_the_mean_size": 10.1, "mean_absolute_difference_in_changes_between_members_as_percent_of_their_mean_size": 10.3}, "B2GP-PLYP-D3(BJ) against ωB97M-V": {"on_each_member's_sign": {"agree": 6, "disagree": 0}, "on_each_pair's_order": {"agree": 15, "disagree": 0}, "mean_difference": 0.142, "mean_absolute_difference_as_percent_of_the_mean_size": 5.1, "mean_absolute_difference_in_changes_between_members_as_percent_of_their_mean_size": 4.8}, "CCSD(T) against ωB97M-V": {"on_each_member's_sign": {"agree": 6, "disagree": 0}, "on_each_pair's_order": {"agree": 15, "disagree": 0}, "mean_difference": 0.113, "mean_absolute_difference_as_percent_of_the_mean_size": 5.9, "mean_absolute_difference_in_changes_between_members_as_percent_of_their_mean_size": 13.5}}}]}